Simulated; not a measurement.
{"defect": "interstitial O", "place": "3.5 Å into the Si from interface 1, the upper (001) face of Si under SiO₂", "stack": "HfO₂/SiO₂ on Si(001)", "series": ["interstitial O in a stack of HfO₂/SiO₂ on Si(001), by its depth at interface 1, the upper (001) face of Si under SiO₂"], "model": "The clean cell has 289 atoms and is 10.9 × 10.9 Å in the plane. It repeats 16 Å of Si, 6 Å of amorphous SiO₂, 10 Å of amorphous HfO₂ and 6 Å of amorphous SiO₂, with no vacuum. The cell is a periodic stack of 16 Å of Si(001), at its own r²SCAN lattice in the plane, and 10 Å of amorphous HfO₂, of about 9.5 g/cm³, with 6 Å of amorphous SiO₂ between them on each side. The channel's two faces have 24 Si–O and 4 Si–H bonds, and 2 Si–Si between their own atoms. The film has just enough oxygen to close every shell. The learned potentials NEP89 and PET-MAD melted the film and cooled it over about 160 ps, with restraints that kept the faces' chosen bonds, the layers and a small dipole, and kept it from crystallising. It was chosen from several such quenches for a clean gap and a weak field in the channel, in r²SCAN. r²SCAN made and undid 24 defects in it, to let it settle, and relaxed its atoms and its period. A real interface has many local structures, and this is only one model.", "method": "Plane-wave PAW DFT in our DFT code, with waves that fade out about a cutoff of 510 eV and end at 561, the one k-point (¼, ¼, ¼) and 0.01 eV of Gaussian smearing. The meta-GGA r²SCAN and the screened hybrid HSE06 each relaxed all the atoms, at a fixed lattice. The learned potential PET-MAD, which knows no charge, relaxed 68 starts near this site and proposed 26 forms. Rough neutral single points, and then the relaxed states' orbitals, suggested which charges could be stable with the Fermi level between about -0.2 and 1.4 eV on HSE06's scale below. No charge past ±4 was tried, nor past ±2 in a cell that differs from the clean one only by an O atom or an added H. r²SCAN relaxed the likeliest forms, and some that were built by rule, with the charge +1, 0 or −2. In each charge that it held, it also relaxed any new form among the lowest two that another learned potential found from those forms and 32 or more distortions. That search had two rounds, whose starts and forms are counted together, repeats included. The second had more and other distortions, and handed up to twice as many forms to r²SCAN. HSE06 relaxed the lowest of them and further starts, with the charge +1 or 0. Each charge's lowest state was then solved again, in every functional, with a free spin and a search for lower electronic states. A charge counts only if it stays at the defect. Its periodic images are removed by this study's own solution of Komsa and Pasquarello's model, with a Gaussian charge and a fitted dipole between layers of calculated permittivity, lined up at the far atoms. As a check, HSE06 relaxed each state again in a cell of twice the area, without that search. A layer's band edges are calculated apart, in the same functional on a k-mesh, and lined up by the potential at its inner atoms. They are the bulk material's, and lack a thin layer's confinement, though a monolayer's are those of the lone sheet. A crystal's have r²SCAN's shift from spin–orbit coupling, which nothing else has, and a glass's lie in the tails of its bands. No energy has vibrations or temperature.", "known_errors": "Against 10 measured levels of dangling bonds at Si and SiC under SiO₂, HSE06 was 0.58 eV off on average (28% of the gap). That failed our check, as it did no better between like cases than predicting no change. On Si its +1/0 levels were on average 0.31 eV too low (28%), and its 0/−1 levels 0.13 eV too high (12%). On SiC those of a C adatom over a second-layer C, which may not be the measured centre, were 2.01 eV too high (62%). Against 46 measured levels of main-group defects in bulk crystals, placed in the middle of such stacks' channels, HSE06 gave a value for 43, and was 0.13 eV off on average (7% of the gap). That missed our marks, but beat predicting no change between like cases. Against 24 measured levels of transition metals placed likewise, HSE06 was 0.18 eV off on average (13% of the gap). That passed our check. Against 9 measured levels in insulators, which are less surely assigned, HSE06 gave a value for 7, and was 0.54 eV off on average (8% of the insulator's calculated gap), mostly too low. That missed our marks, but beat predicting no change between like cases. Against 36 measured valence offsets at insulators, HSE06 was 0.73 eV off on average (36% of their size), mostly too low. That missed our marks, but beat predicting no change between like cases. HSE06's isotropic hyperfine couplings were a median of 22% from 9 measured ones. That missed our marks, but beat predicting no change between like cases. This stack's HSE06 barrier for holes from Si into amorphous SiO₂, as a mean over its interfaces, is 0.61 eV (14%) under the median of 4 laboratories' measurements. This stack's HSE06 barrier for holes from amorphous HfO₂ into amorphous SiO₂, as a mean over its interfaces, is 0.54 eV (53%) under the median of 2 laboratories' measurements. This stack's HSE06 barrier for electrons from the valence edge of Si into amorphous SiO₂, as a mean over its interfaces, is 0.63 eV (15%) under the median of 2 laboratories' measurements. A 4×4 k-mesh moved r²SCAN's formation energies of seven defects by up to 0.03 eV (about 1%) in a stack on Si that is 12 Å wide, and a Si vacancy's by 0.18 eV (about 5%) in one of 11 Å. The search for forms had one round unless the method says two, and it can miss a lower one, above all in a glass. After one round, a harder search put some charge over 0.1 eV lower in r²SCAN in 18 of 70 random defects, by 0.55 eV on average (19% of those formation energies) and up to 1.3. After two, a third round did so in 8 of 50 others, by 0.47 eV on average (23% of those formation energies) and up to 1.0. A state with fewer than two unpaired electrons had our DFT code's light search for lower electronic states, and its standard one lowered none of 180 such states. In 139 defects, VASP's r²SCAN levels on the same structures differed by 0.02 eV on average (0.8% of the first layer's HSE06 gap).", "notes": ["A cell of twice the area moves HSE06's energy of charge 0 by +0.17 eV, so the values aren't converged to better than that.", "None of the other charges that were tried gave HSE06 a deep level in that range. This cell can't show a shallow level."], "conventions": "Edges, levels and orbitals count from each functional's own valence edge of Si, where that layer comes nearest to the defect. A formation energy has the Fermi level there, and exchanges atoms with O₂ molecules. Atoms keep their numbers in the clean stack. The near atoms' places count from the defect's centre, with z across the layers. Each is at its periodic image nearest that, so a bond may cross the cell's edge. An IAO charge is an atom's charge in our DFT code's intrinsic atomic orbitals.", "band_edges_eV": {"HSE06": {"Si": {"valence": 0.0, "conduction": 1.13}, "amorphous SiO₂": {"valence": -3.96, "conduction": 3.51}, "amorphous HfO₂": {"valence": -3.21, "conduction": 2.35}}, "HISS": {"Si": {"valence": 0.0, "conduction": 1.41}, "amorphous SiO₂": {"valence": -4.45, "conduction": 4.09}, "amorphous HfO₂": {"valence": -3.64, "conduction": 2.72}}, "TASK": {"Si": {"valence": 0.0, "conduction": 1.0}, "amorphous SiO₂": {"valence": -3.74, "conduction": 4.76}, "amorphous HfO₂": {"valence": -2.94, "conduction": 2.38}}, "r²SCAN": {"Si": {"valence": 0.0, "conduction": 0.76}, "amorphous SiO₂": {"valence": -3.37, "conduction": 3.0}, "amorphous HfO₂": {"valence": -2.68, "conduction": 1.76}}, "G₀W₀ from HSE06, in the bulk crystal, on HSE06's scale, with no like correction to the defect's levels": {"known_error": "G₀W₀'s edges aren't shown to be better than the hybrids'. It has no vertex terms or vibrations, its gap of Si is 1.41 eV, or 26% over the 1.12 measured at room temperature, and a start from r²SCAN made seven crystals' gaps 6 to 15% narrower.", "Si": {"valence": -0.55, "conduction": 0.86}}}, "lowest held charges as the Fermi level rises through the gap of Si": {"HSE06": ["0"], "HISS": ["0"], "TASK": ["0"], "r²SCAN": ["0"]}, "charge_states": [{"charge": "0", "formation_energy_eV": {"HSE06": -2.99, "HISS": -3.25, "r²SCAN": -3.17}, "in_HSE06": {"net_spin_moment_mu_B": 0, "atoms": [{"atom": "O290", "bonds_angstrom": {"Si66": 1.618, "Si77": 1.622}, "bond_angles_degrees": [161.6], "iao_charge": -0.92}, {"atom": "Si66", "bonds_angstrom": {"O290": 1.618, "Si76": 2.323, "Si63": 2.331, "Si58": 2.351}, "bond_angles_degrees": [95.8, 105.8, 111.0, 111.8, 114.5, 116.3], "iao_charge": 0.58, "iao_charge_in_the_clean_stack": 0.01}, {"atom": "Si77", "bonds_angstrom": {"O290": 1.622, "Si69": 2.333, "Si82": 2.338, "Si85": 2.346}, "bond_angles_degrees": [96.7, 101.1, 108.3, 113.1, 115.9, 118.3], "iao_charge": 0.57, "iao_charge_in_the_clean_stack": 0.0}], "new_bonds_angstrom": {"Si66–O290": 1.62, "Si77–O290": 1.62}, "broken_bonds_angstrom": {"Si66–Si77": 3.2}, "largest_move_of_a_host_atom_angstrom": {"within 5 Å": 0.44, "beyond": 0.25}, "included_correction_for_periodic_images_eV": 0.0, "near_atoms_angstrom": {"O290": [0.0, 0.0, 0.0], "Si66": [-0.74, 0.89, -1.13], "Si77": [1.08, -0.95, 0.74], "Si76": [-1.97, 2.18, 0.36], "Si82": [-0.47, -2.27, 1.9], "Si85": [2.32, 0.63, 1.95], "Si58": [-1.96, -0.63, -2.44], "Si69": [2.26, -2.14, -0.88], "Si63": [0.81, 2.08, -2.4], "Si81": [-3.24, 0.59, 1.49], "Si90": [-2.14, -0.94, 2.88], "Si74": [-1.81, -3.35, 0.26], "Si84": [-0.57, 3.42, 1.84], "Si65": [-3.24, -2.05, -1.09], "Si95": [1.04, 2.27, 3.13], "Si80": [3.51, 1.99, 0.4], "Si71": [2.15, 3.36, -0.95]}}, "change of HSE06's formation energy in a cell of twice the area, eV": 0.17, "higher_forms_without_the_electronic_search": {"r²SCAN": [{"eV_higher": 0.14, "net_spin_moment_mu_B": 0, "new_bonds_angstrom": {"Si66–O290": 1.63, "Si76–O290": 1.63}, "broken_bonds_angstrom": {"Si66–Si76": 3.15}}, {"eV_higher": 0.19, "net_spin_moment_mu_B": 0, "new_bonds_angstrom": {"Si69–O290": 1.62, "Si77–O290": 1.62}, "broken_bonds_angstrom": {"Si69–Si77": 3.19}}, {"eV_higher": 0.56, "net_spin_moment_mu_B": 0, "new_bonds_angstrom": {"Si80–O290": 1.62, "Si85–O290": 1.64}, "broken_bonds_angstrom": {"Si80–Si85": 3.18}}]}}], "to_add_to_HSE06's_formation_energies_eV": {"with O from amorphous SiO₂ that is in equilibrium with the element Si": 4.29, "with O from amorphous HfO₂ that is in equilibrium with the element Hf": 5.2}, "charges_tried_and_not_held": {"HSE06": {"+1": "a hole lay in the stack's own filled states, wholly or in part"}, "r²SCAN": {"+1": "a hole lay in the stack's own filled states, wholly or in part"}}, "agreement_of_the_functionals": {"formation_energies_of_one_sign": "1 of 1"}, "run_times": ["r²SCAN relaxation in our DFT code, 6 runs (289 to 290 atoms): 156 to 621 s each on 16 vCPUs (AMD EPYC, AMD EPYC 9755, Intel Xeon).", "search of the defect's forms with the learned potential PET-MAD, 2 runs (290 atoms): 351 to 472 s each on 16 vCPUs (Intel Xeon).", "r²SCAN single point with a search for lower states in our DFT code, 2 runs (289 to 290 atoms): 184 to 404 s each on 32 vCPUs (AMD EPYC, AMD EPYC 9755).", "r²SCAN rough single points on the proposed forms in our DFT code, 5 runs (290 atoms): 49 to 679 s each on 16 vCPUs (AMD EPYC, Intel Xeon).", "relaxations with a learned potential, and not DFT, 2 runs (290 atoms): 6 to 13 s each on one shared H100.", "r²SCAN relaxation in our DFT code, 8 runs (289 to 290 atoms): 14 to 27 s each on one H100.", "HSE06 relaxation in our DFT code (289 atoms): 481 s on 32 vCPUs (AMD EPYC).", "HSE06 single point with a search for lower states in our DFT code, 2 runs (289 to 290 atoms): 74 to 77 s each on one H100.", "HSE06 relaxation in our DFT code, 3 runs (290 to 579 atoms): 20 to 76 s each on one H100.", "HISS single point with a search for lower states in our DFT code (290 atoms): 111 s on one H100.", "HISS single point with a search for lower states in our DFT code (289 atoms): 100 s on one H200.", "TASK single point with a search for lower states in our DFT code (290 atoms): 20 s on one H100.", "TASK single point with a search for lower states in our DFT code (289 atoms): 215 s on 32 vCPUs (AMD EPYC).", "HSE06 relaxation in our DFT code (578 atoms): 81 s on one H200."]}